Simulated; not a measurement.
{"material": "amorphous Ti₀.₈Tm₀.₂O₁.₉ on 4H-SiC", "family": "amorphous insulators on GaN and silicon carbide", "design": {"channel": "4H-SiC", "host": "Ti", "guest": "Tm", "share": 0.2, "nitrogen": 0}, "what": "one periodic stack of amorphous Ti₀.₈Tm₀.₂O₁.₉ and 4H-SiC(0001), with two interfaces", "formula": "Ti24Tm6C120H24O69Si120", "method": "Quenched from the melt with the learned potential PET-MAD, and partly relaxed in r²SCAN (our DFT code) with the channel's inner planes held. The barriers use this stack's line-up, HSE06 edges for the channel, and dielectric-dependent PBE0 edges for the vibrating glass. The channel is two mirrored halves, whose backs are capped with hydrogen and face each other across a gap.", "check_against_measurements": {"summary": "Barriers for holes were compared with 18 photoemission values from three groups, mostly of simple oxides on GaN. A change of insulator within one group's values was 0.63 eV off, against 1.03 eV for predicting no change, but among the metal oxides alone it was hardly better than predicting no change. Barriers for electrons failed the same check (1.6 eV off, no better than no change), and oxynitrides, the interface's own dipole and the other properties are unchecked.", "properties": {"barrier for holes": {"bar": "missed, with an error in a change of 0.63 eV, where 0.5 was allowed and predicting no change gives 1.03", "least_change_taken_as_resolved": "0.65 eV"}}, "failed": {"barrier for electrons": "an error in a change of 1.63 eV, against a bar of 0.50 and 1.60 for predicting no change"}}, "known_limit": "Against 12 measured cases on GaN and SiC, ten of this method's conduction edges were within about 0.8 eV, as often high as low. MgO's was about 3 eV too low, and that of an oxide of Al and Ti 1.5 eV too high. So a change in the barrier for electrons between insulators was no better than predicting none. Where our DFT code holds a lanthanide's 4f shell in the core, it uses pslibrary's PAW files with an added f projector. That projector was set by agreement with VASP, so a repeat in VASP isn't wholly independent.", "caveats": ["The learned potential treated Tm as Lu. DFT has Tm with its 4f shell in the core, so the edges leave out any 4f levels.", "By our own rule, a cell is partly crystallised if its cations' strongest Bragg peak is over half a perfect crystal's. Glassy ones have 0.15 to 0.4 of it, and some lie between.", "The hybrid's gaps of these glasses can miss those of real films by about 2 eV either way. Silica's is 9.9 eV against a measured 8.9 (Afanas'ev and Stesmans, 2000), and MgO's barriers on GaN are 2.3 eV for holes and 0.1 for electrons, against a measured 1.2 and 2.8 (Supardan and colleagues, 2019)."], "quench_ps": 13.8, "partly_crystallised": false, "strongest_bragg_peak_of_the_cations": 0.248, "barriers_ev": {"electrons": -0.213, "holes": 1.899}, "r2scan_gap_at_one_k_point_ev": 1.755, "largest_force_left_ev_angstrom": 0.327, "structure_from_learned_potential": {"lattice_angstrom": [[9.228, 5.328, 0.0], [-9.228, 5.328, 0.0], [0.0, 0.0, 43.484]], "sites_fractional": [["Si", 0.0007, 0.5025, 0.6325], ["Si", 0.1671, 0.8382, 0.6283], ["Si", 0.9989, 0.0027, 0.6309], ["Si", 0.1649, 0.3335, 0.6307], ["Si", 0.3361, 0.6741, 0.631], ["Si", 0.3303, 0.1709, 0.6284], ["Si", 0.5007, 0.5039, 0.6305], ["Si", 0.6677, 0.8338, 0.6303], ["Si", 0.4982, 0.0065, 0.6288], ["Si", 0.6652, 0.3337, 0.6304], ["Si", 0.8288, 0.6669, 0.6308], ["Si", 0.8263, 0.1654, 0.6312], ["C", 0.1666, 0.6687, 0.6166], ["C", 0.3318, 0.004, 0.6141], ["C", 0.1634, 0.168, 0.6149], ["C", 0.3323, 0.5034, 0.6171], ["C", 0.5018, 0.8385, 0.6161], ["C", 0.4996, 0.3368, 0.6159], ["C", 0.6654, 0.6678, 0.615], ["C", 0.8329, 0.0023, 0.6162], ["C", 0.6656, 0.1692, 0.6147], ["C", 0.834, 0.5021, 0.617], ["C", 0.9969, 0.8343, 0.6161], ["C", 0.997, 0.3341, 0.6175], ["Si", 0.1664, 0.6664, 0.5727], ["Si", 0.3331, 0.0007, 0.5716], ["Si", 0.1656, 0.1666, 0.5721], ["Si", 0.3332, 0.5007, 0.5729], ["Si", 0.5005, 0.8341, 0.5725], ["Si", 0.5002, 0.3342, 0.5724], ["Si", 0.6665, 0.6668, 0.5722], ["Si", 0.8333, 0.0006, 0.5727], ["Si", 0.6668, 0.1671, 0.572], ["Si", 0.8337, 0.5003, 0.573], ["Si", 0.999, 0.8335, 0.5725], ["Si", 0.9991, 0.3334, 0.5732], ["C", 0.1667, 0.5, 0.558], ["C", 0.3333, 0.8333, 0.558], ["C", 0.1667, 1.0, 0.558], ["C", 0.3333, 0.3333, 0.558], ["C", 0.5, 0.6667, 0.558], ["C", 0.5, 0.1667, 0.558], ["C", 0.6667, 0.5, 0.558], ["C", 0.8333, 0.8333, 0.558], ["C", 0.6667, 1.0, 0.558], ["C", 0.8333, 0.3333, 0.558], ["C", 0.0, 0.6667, 0.558], ["C", 0.0, 0.1667, 0.558], ["Si", 0.1667, 0.5, 0.5144], ["Si", 0.3333, 0.8333, 0.5144], ["Si", 0.1667, 1.0, 0.5144], ["Si", 0.3333, 0.3333, 0.5144], ["Si", 0.5, 0.6667, 0.5144], ["Si", 0.5, 0.1667, 0.5144], ["Si", 0.6667, 0.5, 0.5144], ["Si", 0.8333, 0.8333, 0.5144], ["Si", 0.6667, 1.0, 0.5144], ["Si", 0.8333, 0.3333, 0.5144], ["Si", 0.0, 0.6667, 0.5144], ["Si", 0.0, 0.1667, 0.5144], ["C", 0.1667, 0.6667, 0.4999], ["C", 0.3333, 0.0, 0.4999], ["C", 0.1667, 0.1667, 0.4999], ["C", 0.3333, 0.5, 0.4999], ["C", 0.5, 0.8333, 0.4999], ["C", 0.5, 0.3333, 0.4999], ["C", 0.6667, 0.6667, 0.4999], ["C", 0.8333, 0.0, 0.4999], ["C", 0.6667, 0.1667, 0.4999], ["C", 0.8333, 0.5, 0.4999], ["C", 0.0, 0.8333, 0.4999], ["C", 0.0, 0.3333, 0.4999], ["Si", 0.1667, 0.6667, 0.4565], ["Si", 0.3333, 0.0, 0.4565], ["Si", 0.1667, 0.1667, 0.4565], ["Si", 0.3333, 0.5, 0.4565], ["Si", 0.5, 0.8333, 0.4565], ["Si", 0.5, 0.3333, 0.4565], ["Si", 0.6667, 0.6667, 0.4565], ["Si", 0.8333, 0.0, 0.4565], ["Si", 0.6667, 0.1667, 0.4565], ["Si", 0.8333, 0.5, 0.4565], ["Si", 0.0, 0.8333, 0.4565], ["Si", 0.0, 0.3333, 0.4565], ["C", 1.0, 0.5, 0.4422], ["C", 0.1667, 0.8333, 0.4422], ["C", 0.0, 0.0, 0.4422], ["C", 0.1667, 0.3333, 0.4422], ["C", 0.3333, 0.6667, 0.4422], ["C", 0.3333, 0.1667, 0.4422], ["C", 0.5, 0.5, 0.4422], ["C", 0.6667, 0.8333, 0.4422], ["C", 0.5, 1.0, 0.4422], ["C", 0.6667, 0.3333, 0.4422], ["C", 0.8333, 0.6667, 0.4422], ["C", 0.8333, 0.1667, 0.4422], ["Si", 1.0, 0.5, 0.3986], ["Si", 0.1667, 0.8333, 0.3986], ["Si", 0.0, 0.0, 0.3986], ["Si", 0.1667, 0.3333, 0.3986], ["Si", 0.3333, 0.6667, 0.3986], ["Si", 0.3333, 0.1667, 0.3986], ["Si", 0.5, 0.5, 0.3986], ["Si", 0.6667, 0.8333, 0.3986], ["Si", 0.5, 1.0, 0.3986], ["Si", 0.6667, 0.3333, 0.3986], ["Si", 0.8333, 0.6667, 0.3986], ["Si", 0.8333, 0.1667, 0.3986], ["C", 0.1667, 0.6667, 0.3841], ["C", 0.3333, 0.0, 0.3841], ["C", 0.1667, 0.1667, 0.3841], ["C", 0.3333, 0.5, 0.3841], ["C", 0.5, 0.8333, 0.3841], ["C", 0.5, 0.3333, 0.3841], ["C", 0.6667, 0.6667, 0.3841], ["C", 0.8333, 0.0, 0.3841], ["C", 0.6667, 0.1667, 0.3841], ["C", 0.8333, 0.5, 0.3841], ["C", 0.0, 0.8333, 0.3841], ["C", 0.0, 0.3333, 0.3841], ["H", 0.1667, 0.6667, 0.3595], ["H", 0.3333, 0.0, 0.3595], ["H", 0.1667, 0.1667, 0.3595], ["H", 0.3333, 0.5, 0.3595], ["H", 0.5, 0.8333, 0.3595], ["H", 0.5, 0.3333, 0.3595], ["H", 0.6667, 0.6667, 0.3595], ["H", 0.8333, 0.0, 0.3595], ["H", 0.6667, 0.1667, 0.3595], ["H", 0.8333, 0.5, 0.3595], ["H", 0.0, 0.8333, 0.3595], ["H", 0.0, 0.3333, 0.3595], ["Si", 0.9996, 0.5015, 0.0003], ["Si", 0.1671, 0.8382, 0.0007], ["Si", 0.9993, 0.002, 0.0005], ["Si", 0.1658, 0.3357, 0.0005], ["Si", 0.3307, 0.6678, 0.0022], ["Si", 0.3348, 0.1691, 0.0007], ["Si", 0.5017, 0.5052, 0.9993], ["Si", 0.6647, 0.8345, 0.0004], ["Si", 0.4966, 0.0004, 0.9998], ["Si", 0.6713, 0.3351, 0.9993], ["Si", 0.8391, 0.6727, 0.9988], ["Si", 0.831, 0.167, 0.9983], ["C", 0.165, 0.6691, 0.0146], ["C", 0.3334, 0.0025, 0.0155], ["C", 0.1671, 0.1694, 0.014], ["C", 0.3336, 0.5012, 0.015], ["C", 0.4986, 0.8347, 0.0148], ["C", 0.5029, 0.3376, 0.013], ["C", 0.6693, 0.6694, 0.0138], ["C", 0.8319, 0.0018, 0.0138], ["C", 0.6654, 0.166, 0.014], ["C", 0.8346, 0.5036, 0.014], ["C", 0.0015, 0.8372, 0.0152], ["C", 0.9976, 0.3331, 0.0143], ["Si", 0.166, 0.6671, 0.0581], ["Si", 0.3334, 0.0004, 0.0583], ["Si", 0.1666, 0.167, 0.0578], ["Si", 0.3335, 0.5, 0.0582], ["Si", 0.4999, 0.8339, 0.0581], ["Si", 0.5009, 0.3343, 0.0573], ["Si", 0.6674, 0.667, 0.0575], ["Si", 0.8329, 0.0004, 0.0576], ["Si", 0.6666, 0.1665, 0.0575], ["Si", 0.8335, 0.5007, 0.0576], ["Si", 0.0001, 0.8339, 0.0581], ["Si", 0.9991, 0.3329, 0.0577], ["C", 0.1667, 0.5, 0.0723], ["C", 0.3333, 0.8333, 0.0723], ["C", 0.1667, 1.0, 0.0723], ["C", 0.3333, 0.3333, 0.0723], ["C", 0.5, 0.6667, 0.0723], ["C", 0.5, 0.1667, 0.0723], ["C", 0.6667, 0.5, 0.0723], ["C", 0.8333, 0.8333, 0.0723], ["C", 0.6667, 1.0, 0.0723], ["C", 0.8333, 0.3333, 0.0723], ["C", 0.0, 0.6667, 0.0723], ["C", 0.0, 0.1667, 0.0723], ["Si", 0.1667, 0.5, 0.1158], ["Si", 0.3333, 0.8333, 0.1158], ["Si", 0.1667, 1.0, 0.1158], ["Si", 0.3333, 0.3333, 0.1158], ["Si", 0.5, 0.6667, 0.1158], ["Si", 0.5, 0.1667, 0.1158], ["Si", 0.6667, 0.5, 0.1158], ["Si", 0.8333, 0.8333, 0.1158], ["Si", 0.6667, 1.0, 0.1158], ["Si", 0.8333, 0.3333, 0.1158], ["Si", 0.0, 0.6667, 0.1158], ["Si", 0.0, 0.1667, 0.1158], ["C", 0.1667, 0.6667, 0.1303], ["C", 0.3333, 0.0, 0.1303], ["C", 0.1667, 0.1667, 0.1303], ["C", 0.3333, 0.5, 0.1303], ["C", 0.5, 0.8333, 0.1303], ["C", 0.5, 0.3333, 0.1303], ["C", 0.6667, 0.6667, 0.1303], ["C", 0.8333, 0.0, 0.1303], ["C", 0.6667, 0.1667, 0.1303], ["C", 0.8333, 0.5, 0.1303], ["C", 0.0, 0.8333, 0.1303], ["C", 0.0, 0.3333, 0.1303], ["Si", 0.1667, 0.6667, 0.1737], ["Si", 0.3333, 0.0, 0.1737], ["Si", 0.1667, 0.1667, 0.1737], ["Si", 0.3333, 0.5, 0.1737], ["Si", 0.5, 0.8333, 0.1737], ["Si", 0.5, 0.3333, 0.1737], ["Si", 0.6667, 0.6667, 0.1737], ["Si", 0.8333, 0.0, 0.1737], ["Si", 0.6667, 0.1667, 0.1737], ["Si", 0.8333, 0.5, 0.1737], ["Si", 0.0, 0.8333, 0.1737], ["Si", 0.0, 0.3333, 0.1737], ["C", 1.0, 0.5, 0.1881], ["C", 0.1667, 0.8333, 0.1881], ["C", 0.0, 0.0, 0.1881], ["C", 0.1667, 0.3333, 0.1881], ["C", 0.3333, 0.6667, 0.1881], ["C", 0.3333, 0.1667, 0.1881], ["C", 0.5, 0.5, 0.1881], ["C", 0.6667, 0.8333, 0.1881], ["C", 0.5, 1.0, 0.1881], ["C", 0.6667, 0.3333, 0.1881], ["C", 0.8333, 0.6667, 0.1881], ["C", 0.8333, 0.1667, 0.1881], ["Si", 1.0, 0.5, 0.2316], ["Si", 0.1667, 0.8333, 0.2316], ["Si", 0.0, 0.0, 0.2316], ["Si", 0.1667, 0.3333, 0.2316], ["Si", 0.3333, 0.6667, 0.2316], ["Si", 0.3333, 0.1667, 0.2316], ["Si", 0.5, 0.5, 0.2316], ["Si", 0.6667, 0.8333, 0.2316], ["Si", 0.5, 1.0, 0.2316], ["Si", 0.6667, 0.3333, 0.2316], ["Si", 0.8333, 0.6667, 0.2316], ["Si", 0.8333, 0.1667, 0.2316], ["C", 0.1667, 0.6667, 0.2461], ["C", 0.3333, 0.0, 0.2461], ["C", 0.1667, 0.1667, 0.2461], ["C", 0.3333, 0.5, 0.2461], ["C", 0.5, 0.8333, 0.2461], ["C", 0.5, 0.3333, 0.2461], ["C", 0.6667, 0.6667, 0.2461], ["C", 0.8333, 0.0, 0.2461], ["C", 0.6667, 0.1667, 0.2461], ["C", 0.8333, 0.5, 0.2461], ["C", 0.0, 0.8333, 0.2461], ["C", 0.0, 0.3333, 0.2461], ["H", 0.1667, 0.6667, 0.2707], ["H", 0.3333, 0.0, 0.2707], ["H", 0.1667, 0.1667, 0.2707], ["H", 0.3333, 0.5, 0.2707], ["H", 0.5, 0.8333, 0.2707], ["H", 0.5, 0.3333, 0.2707], ["H", 0.6667, 0.6667, 0.2707], ["H", 0.8333, 0.0, 0.2707], ["H", 0.6667, 0.1667, 0.2707], ["H", 0.8333, 0.5, 0.2707], ["H", 0.0, 0.8333, 0.2707], ["H", 0.0, 0.3333, 0.2707], ["O", 0.144, 0.1891, 0.8121], ["O", 0.7092, 0.1468, 0.9063], ["Ti", 0.4, 0.7633, 0.7074], ["O", 0.5014, 0.5283, 0.9617], ["Ti", 0.8372, 0.1717, 0.8423], ["O", 0.8206, 0.3228, 0.7183], ["O", 0.3237, 0.6597, 0.964], ["O", 0.8685, 0.8599, 0.9109], ["O", 0.4522, 0.2467, 0.7752], ["O", 0.4834, 0.1792, 0.7171], ["O", 0.6082, 0.0114, 0.7162], ["O", 0.2165, 0.9375, 0.7928], ["Tm", 0.7892, 0.986, 0.7037], ["O", 0.3158, 0.1679, 0.666], ["O", 0.865, 0.695, 0.9618], ["Ti", 0.2454, 0.6105, 0.7689], ["O", 0.6133, 0.7505, 0.794], ["Ti", 0.4803, 0.5759, 0.8144], ["O", 0.9823, 0.6261, 0.7272], ["Ti", 0.4105, 0.6757, 0.8756], ["O", 0.8188, 0.8014, 0.7192], ["O", 0.6442, 0.8287, 0.9626], ["O", 0.3375, 0.1616, 0.963], ["O", 0.9912, 0.9986, 0.9628], ["O", 0.3365, 0.5217, 0.7833], ["O", 0.8168, 0.01, 0.8681], ["O", 0.2352, 0.6059, 0.7247], ["O", 0.313, 0.5549, 0.9122], ["O", 0.5431, 0.7234, 0.7185], ["Ti", 0.668, 0.19, 0.6964], ["O", 0.4853, 0.0244, 0.666], ["O", 0.4368, 0.1032, 0.9041], ["O", 0.1016, 0.5882, 0.7974], ["O", 0.4742, 0.9925, 0.9623], ["O", 0.9925, 0.372, 0.9137], ["Ti", 0.9887, 0.8591, 0.937], ["O", 0.0007, 0.0064, 0.669], ["O", 0.3515, 0.6989, 0.6684], ["O", 0.8857, 0.8424, 0.8188], ["Ti", 0.0067, 0.4868, 0.713], ["Ti", 0.4701, 0.3314, 0.7363], ["O", 0.1646, 0.3181, 0.6679], ["Tm", 0.3756, 0.0083, 0.7601], ["Ti", 0.9363, 0.4263, 0.7866], ["O", 0.0059, 0.4962, 0.9625], ["Ti", 0.6417, 0.6476, 0.6967], ["O", 0.0429, 0.4101, 0.754], ["O", 0.7197, 0.2441, 0.8456], ["O", 0.0042, 0.1579, 0.7184], ["O", 0.5795, 0.6992, 0.8512], ["Ti", 0.1432, 0.4696, 0.9377], ["O", 0.0191, 0.2956, 0.8573], ["Ti", 0.6083, 0.9406, 0.7804], ["O", 0.6948, 0.3334, 0.9624], ["O", 0.6748, 0.8245, 0.6676], ["O", 0.3239, 0.5044, 0.8445], ["O", 0.7571, 0.4081, 0.7937], ["O", 0.3573, 0.7876, 0.8647], ["O", 0.6644, 0.3204, 0.6673], ["O", 0.1765, 0.8566, 0.6659], ["O", 0.7124, 0.9946, 0.8185], ["O", 0.5729, 0.0869, 0.7855], ["Ti", 0.4767, 0.6653, 0.9412], ["O", 0.1806, 0.0203, 0.7134], ["O", 0.7223, 0.3841, 0.903], ["Ti", 0.3345, 0.0182, 0.9409], ["O", 0.1642, 0.3461, 0.9627], ["O", 0.1727, 0.9706, 0.9129], ["O", 0.516, 0.5189, 0.6681], ["O", 0.1714, 0.854, 0.9628], ["O", 0.8198, 0.6693, 0.6685], ["Tm", 0.8068, 0.8023, 0.7682], ["O", 0.777, 0.9889, 0.7588], ["Ti", 0.7468, 0.8622, 0.8396], ["Tm", 0.7609, 0.9791, 0.9222], ["O", 0.2431, 0.2388, 0.8781], ["O", 0.5487, 0.4555, 0.8152], ["O", 0.298, 0.3052, 0.7257], ["O", 0.9145, 0.257, 0.8021], ["Ti", 0.0965, 0.983, 0.8093], ["O", 0.8248, 0.164, 0.9603], ["O", 0.3192, 0.8823, 0.7174], ["O", 0.797, 0.1479, 0.6687], ["O", 0.0123, 0.5091, 0.6704], ["Ti", 0.1569, 0.1827, 0.6959], ["O", 0.47, 0.2072, 0.8491], ["O", 0.5586, 0.7858, 0.9077], ["O", 0.6149, 0.5142, 0.7287], ["Ti", 0.8098, 0.3157, 0.9323], ["Tm", 0.0011, 0.8018, 0.6991], ["Ti", 0.5726, 0.2937, 0.8102], ["O", 0.0152, 0.9836, 0.7701], ["Ti", 0.1857, 0.3084, 0.8467], ["O", 0.4044, 0.8076, 0.7686], ["Tm", 0.016, 0.1829, 0.7672], ["Ti", 0.3271, 0.0196, 0.6898], ["O", 0.1516, 0.9749, 0.8502], ["Ti", 0.2779, 0.0891, 0.877], ["Ti", 0.6128, 0.2238, 0.8825]]}, "structure_after_r2scan": {"lattice_angstrom": [[9.228, 5.328, 0.0], [-9.228, 5.328, 0.0], [0.0, 0.0, 43.484]], "sites_fractional": [["Si", 0.0005, 0.4999, 0.6329], ["Si", 0.1667, 0.8338, 0.6284], ["Si", 0.9983, 0.9991, 0.631], ["Si", 0.1644, 0.3286, 0.6316], ["Si", 0.3334, 0.6678, 0.63], ["Si", 0.33, 0.1667, 0.6287], ["Si", 0.4998, 0.501, 0.6302], ["Si", 0.668, 0.8316, 0.631], ["Si", 0.4982, 0.0025, 0.629], ["Si", 0.6644, 0.3313, 0.6302], ["Si", 0.8271, 0.6631, 0.6307], ["Si", 0.8261, 0.1622, 0.6319], ["C", 0.1653, 0.6652, 0.6162], ["C", 0.3316, 0.0006, 0.6144], ["C", 0.1633, 0.1647, 0.6153], ["C", 0.3306, 0.4982, 0.617], ["C", 0.5011, 0.8345, 0.6165], ["C", 0.4984, 0.3337, 0.616], ["C", 0.6648, 0.6657, 0.6152], ["C", 0.8326, 1.0, 0.6167], ["C", 0.6657, 0.1663, 0.6151], ["C", 0.8336, 0.4996, 0.6171], ["C", 0.9965, 0.8311, 0.6165], ["C", 0.9971, 0.3311, 0.6183], ["Si", 0.166, 0.6658, 0.5726], ["Si", 0.3331, 0.0003, 0.5717], ["Si", 0.1656, 0.1662, 0.5723], ["Si", 0.3326, 0.4993, 0.5729], ["Si", 0.5006, 0.8337, 0.5727], ["Si", 0.4998, 0.3335, 0.5725], ["Si", 0.6664, 0.6665, 0.5723], ["Si", 0.8333, 0.0002, 0.5729], ["Si", 0.6669, 0.1666, 0.5722], ["Si", 0.8338, 0.5, 0.5731], ["Si", 0.9989, 0.8329, 0.5726], ["Si", 0.9991, 0.3327, 0.5735], ["C", 0.1667, 0.5, 0.558], ["C", 0.3333, 0.8333, 0.558], ["C", 0.1667, 1.0, 0.558], ["C", 0.3333, 0.3333, 0.558], ["C", 0.5, 0.6667, 0.558], ["C", 0.5, 0.1667, 0.558], ["C", 0.6667, 0.5, 0.558], ["C", 0.8333, 0.8333, 0.558], ["C", 0.6667, 1.0, 0.558], ["C", 0.8333, 0.3333, 0.558], ["C", 0.0, 0.6667, 0.558], ["C", 0.0, 0.1667, 0.558], ["Si", 0.1667, 0.5, 0.5144], ["Si", 0.3333, 0.8333, 0.5144], ["Si", 0.1667, 1.0, 0.5144], ["Si", 0.3333, 0.3333, 0.5144], ["Si", 0.5, 0.6667, 0.5144], ["Si", 0.5, 0.1667, 0.5144], ["Si", 0.6667, 0.5, 0.5144], ["Si", 0.8333, 0.8333, 0.5144], ["Si", 0.6667, 1.0, 0.5144], ["Si", 0.8333, 0.3333, 0.5144], ["Si", 0.0, 0.6667, 0.5144], ["Si", 0.0, 0.1667, 0.5144], ["C", 0.1667, 0.6667, 0.4999], ["C", 0.3333, 0.0, 0.4999], ["C", 0.1667, 0.1667, 0.4999], ["C", 0.3333, 0.5, 0.4999], ["C", 0.5, 0.8333, 0.4999], ["C", 0.5, 0.3333, 0.4999], ["C", 0.6667, 0.6667, 0.4999], ["C", 0.8333, 0.0, 0.4999], ["C", 0.6667, 0.1667, 0.4999], ["C", 0.8333, 0.5, 0.4999], ["C", 0.0, 0.8333, 0.4999], ["C", 0.0, 0.3333, 0.4999], ["Si", 0.1667, 0.6667, 0.4565], ["Si", 0.3333, 0.0, 0.4565], ["Si", 0.1667, 0.1667, 0.4565], ["Si", 0.3333, 0.5, 0.4565], ["Si", 0.5, 0.8333, 0.4565], ["Si", 0.5, 0.3333, 0.4565], ["Si", 0.6667, 0.6667, 0.4565], ["Si", 0.8333, 0.0, 0.4565], ["Si", 0.6667, 0.1667, 0.4565], ["Si", 0.8333, 0.5, 0.4565], ["Si", 0.0, 0.8333, 0.4565], ["Si", 0.0, 0.3333, 0.4565], ["C", 1.0, 0.5, 0.4422], ["C", 0.1667, 0.8333, 0.4422], ["C", 0.0, 0.0, 0.4422], ["C", 0.1667, 0.3333, 0.4422], ["C", 0.3333, 0.6667, 0.4422], ["C", 0.3333, 0.1667, 0.4422], ["C", 0.5, 0.5, 0.4422], ["C", 0.6667, 0.8333, 0.4422], ["C", 0.5, 1.0, 0.4422], ["C", 0.6667, 0.3333, 0.4422], ["C", 0.8333, 0.6667, 0.4422], ["C", 0.8333, 0.1667, 0.4422], ["Si", 1.0, 0.5, 0.3986], ["Si", 0.1667, 0.8333, 0.3986], ["Si", 0.0, 0.0, 0.3986], ["Si", 0.1667, 0.3333, 0.3986], ["Si", 0.3333, 0.6667, 0.3986], ["Si", 0.3333, 0.1667, 0.3986], ["Si", 0.5, 0.5, 0.3986], ["Si", 0.6667, 0.8333, 0.3986], ["Si", 0.5, 1.0, 0.3986], ["Si", 0.6667, 0.3333, 0.3986], ["Si", 0.8333, 0.6667, 0.3986], ["Si", 0.8333, 0.1667, 0.3986], ["C", 0.1667, 0.6667, 0.3841], ["C", 0.3333, 0.0, 0.3841], ["C", 0.1667, 0.1667, 0.3841], ["C", 0.3333, 0.5, 0.3841], ["C", 0.5, 0.8333, 0.3841], ["C", 0.5, 0.3333, 0.3841], ["C", 0.6667, 0.6667, 0.3841], ["C", 0.8333, 0.0, 0.3841], ["C", 0.6667, 0.1667, 0.3841], ["C", 0.8333, 0.5, 0.3841], ["C", 0.0, 0.8333, 0.3841], ["C", 0.0, 0.3333, 0.3841], ["H", 0.1667, 0.6667, 0.3595], ["H", 0.3333, 0.0, 0.3595], ["H", 0.1667, 0.1667, 0.3595], ["H", 0.3333, 0.5, 0.3595], ["H", 0.5, 0.8333, 0.3595], ["H", 0.5, 0.3333, 0.3595], ["H", 0.6667, 0.6667, 0.3595], ["H", 0.8333, 0.0, 0.3595], ["H", 0.6667, 0.1667, 0.3595], ["H", 0.8333, 0.5, 0.3595], ["H", 0.0, 0.8333, 0.3595], ["H", 0.0, 0.3333, 0.3595], ["Si", 0.0016, 0.4995, 0.9999], ["Si", 0.1677, 0.8356, 0.0009], ["Si", 0.9976, 0.9974, 0.9984], ["Si", 0.1676, 0.3351, 0.9999], ["Si", 0.3327, 0.6668, 0.0018], ["Si", 0.3356, 0.167, 0.9998], ["Si", 0.5025, 0.5043, 0.999], ["Si", 0.6653, 0.8331, 0.0007], ["Si", 0.4977, 0.998, 0.0005], ["Si", 0.6731, 0.3329, 0.9989], ["Si", 0.84, 0.6694, 0.9985], ["Si", 0.8342, 0.1659, 0.9993], ["C", 0.1664, 0.6675, 0.0144], ["C", 0.3339, 0.0012, 0.0154], ["C", 0.1663, 0.1661, 0.0125], ["C", 0.3347, 0.5, 0.0147], ["C", 0.4995, 0.8328, 0.0151], ["C", 0.5037, 0.336, 0.0122], ["C", 0.6706, 0.6678, 0.0135], ["C", 0.8338, 0.9996, 0.0137], ["C", 0.6669, 0.1644, 0.0141], ["C", 0.836, 0.5016, 0.0137], ["C", 0.0015, 0.8355, 0.0145], ["C", 0.0004, 0.3327, 0.0144], ["Si", 0.1662, 0.6667, 0.058], ["Si", 0.3333, 0.0003, 0.0582], ["Si", 0.1661, 0.166, 0.0572], ["Si", 0.3336, 0.4998, 0.058], ["Si", 0.4999, 0.8333, 0.0582], ["Si", 0.5009, 0.334, 0.057], ["Si", 0.6676, 0.6666, 0.0574], ["Si", 0.8335, 0.9999, 0.0576], ["Si", 0.6666, 0.1661, 0.0576], ["Si", 0.8338, 0.5004, 0.0574], ["Si", 0.9999, 0.8339, 0.0578], ["Si", 0.9998, 0.3331, 0.0577], ["C", 0.1667, 0.5, 0.0723], ["C", 0.3333, 0.8333, 0.0723], ["C", 0.1667, 1.0, 0.0723], ["C", 0.3333, 0.3333, 0.0723], ["C", 0.5, 0.6667, 0.0723], ["C", 0.5, 0.1667, 0.0723], ["C", 0.6667, 0.5, 0.0723], ["C", 0.8333, 0.8333, 0.0723], ["C", 0.6667, 1.0, 0.0723], ["C", 0.8333, 0.3333, 0.0723], ["C", 0.0, 0.6667, 0.0723], ["C", 0.0, 0.1667, 0.0723], ["Si", 0.1667, 0.5, 0.1158], ["Si", 0.3333, 0.8333, 0.1158], ["Si", 0.1667, 1.0, 0.1158], ["Si", 0.3333, 0.3333, 0.1158], ["Si", 0.5, 0.6667, 0.1158], ["Si", 0.5, 0.1667, 0.1158], ["Si", 0.6667, 0.5, 0.1158], ["Si", 0.8333, 0.8333, 0.1158], ["Si", 0.6667, 1.0, 0.1158], ["Si", 0.8333, 0.3333, 0.1158], ["Si", 0.0, 0.6667, 0.1158], ["Si", 0.0, 0.1667, 0.1158], ["C", 0.1667, 0.6667, 0.1303], ["C", 0.3333, 0.0, 0.1303], ["C", 0.1667, 0.1667, 0.1303], ["C", 0.3333, 0.5, 0.1303], ["C", 0.5, 0.8333, 0.1303], ["C", 0.5, 0.3333, 0.1303], ["C", 0.6667, 0.6667, 0.1303], ["C", 0.8333, 0.0, 0.1303], ["C", 0.6667, 0.1667, 0.1303], ["C", 0.8333, 0.5, 0.1303], ["C", 0.0, 0.8333, 0.1303], ["C", 0.0, 0.3333, 0.1303], ["Si", 0.1667, 0.6667, 0.1737], ["Si", 0.3333, 0.0, 0.1737], ["Si", 0.1667, 0.1667, 0.1737], ["Si", 0.3333, 0.5, 0.1737], ["Si", 0.5, 0.8333, 0.1737], ["Si", 0.5, 0.3333, 0.1737], ["Si", 0.6667, 0.6667, 0.1737], ["Si", 0.8333, 0.0, 0.1737], ["Si", 0.6667, 0.1667, 0.1737], ["Si", 0.8333, 0.5, 0.1737], ["Si", 0.0, 0.8333, 0.1737], ["Si", 0.0, 0.3333, 0.1737], ["C", 1.0, 0.5, 0.1881], ["C", 0.1667, 0.8333, 0.1881], ["C", 0.0, 0.0, 0.1881], ["C", 0.1667, 0.3333, 0.1881], ["C", 0.3333, 0.6667, 0.1881], ["C", 0.3333, 0.1667, 0.1881], ["C", 0.5, 0.5, 0.1881], ["C", 0.6667, 0.8333, 0.1881], ["C", 0.5, 1.0, 0.1881], ["C", 0.6667, 0.3333, 0.1881], ["C", 0.8333, 0.6667, 0.1881], ["C", 0.8333, 0.1667, 0.1881], ["Si", 1.0, 0.5, 0.2316], ["Si", 0.1667, 0.8333, 0.2316], ["Si", 0.0, 0.0, 0.2316], ["Si", 0.1667, 0.3333, 0.2316], ["Si", 0.3333, 0.6667, 0.2316], ["Si", 0.3333, 0.1667, 0.2316], ["Si", 0.5, 0.5, 0.2316], ["Si", 0.6667, 0.8333, 0.2316], ["Si", 0.5, 1.0, 0.2316], ["Si", 0.6667, 0.3333, 0.2316], ["Si", 0.8333, 0.6667, 0.2316], ["Si", 0.8333, 0.1667, 0.2316], ["C", 0.1667, 0.6667, 0.2461], ["C", 0.3333, 0.0, 0.2461], ["C", 0.1667, 0.1667, 0.2461], ["C", 0.3333, 0.5, 0.2461], ["C", 0.5, 0.8333, 0.2461], ["C", 0.5, 0.3333, 0.2461], ["C", 0.6667, 0.6667, 0.2461], ["C", 0.8333, 0.0, 0.2461], ["C", 0.6667, 0.1667, 0.2461], ["C", 0.8333, 0.5, 0.2461], ["C", 0.0, 0.8333, 0.2461], ["C", 0.0, 0.3333, 0.2461], ["H", 0.1667, 0.6667, 0.2707], ["H", 0.3333, 0.0, 0.2707], ["H", 0.1667, 0.1667, 0.2707], ["H", 0.3333, 0.5, 0.2707], ["H", 0.5, 0.8333, 0.2707], ["H", 0.5, 0.3333, 0.2707], ["H", 0.6667, 0.6667, 0.2707], ["H", 0.8333, 0.0, 0.2707], ["H", 0.6667, 0.1667, 0.2707], ["H", 0.8333, 0.5, 0.2707], ["H", 0.0, 0.8333, 0.2707], ["H", 0.0, 0.3333, 0.2707], ["O", 0.2019, 0.1844, 0.814], ["O", 0.7221, 0.1318, 0.9108], ["Ti", 0.3837, 0.7302, 0.7065], ["O", 0.5035, 0.5297, 0.9611], ["Ti", 0.8704, 0.1423, 0.8437], ["O", 0.822, 0.3347, 0.7184], ["O", 0.3293, 0.6613, 0.9635], ["O", 0.88, 0.8249, 0.9044], ["O", 0.4824, 0.225, 0.7736], ["O", 0.4795, 0.1693, 0.7156], ["O", 0.6245, 0.0384, 0.7209], ["O", 0.2359, 0.9409, 0.7838], ["Tm", 0.7763, 0.9731, 0.7081], ["O", 0.3145, 0.1569, 0.6665], ["O", 0.8676, 0.6871, 0.9612], ["Ti", 0.2565, 0.5899, 0.7723], ["O", 0.6069, 0.7052, 0.7944], ["Ti", 0.496, 0.5386, 0.8154], ["O", 0.9971, 0.628, 0.728], ["Ti", 0.4622, 0.6756, 0.8724], ["O", 0.8186, 0.7922, 0.7226], ["O", 0.6488, 0.8295, 0.9629], ["O", 0.3382, 0.1562, 0.9619], ["O", 0.9796, 0.9809, 0.9595], ["O", 0.3265, 0.4755, 0.7856], ["O", 0.8655, 0.018, 0.8759], ["O", 0.2362, 0.5823, 0.7273], ["O", 0.3283, 0.5713, 0.9106], ["O", 0.5444, 0.7212, 0.7171], ["Ti", 0.6769, 0.1958, 0.6957], ["O", 0.4888, 0.0174, 0.6665], ["O", 0.4495, 0.0774, 0.9047], ["O", 0.1163, 0.5589, 0.8011], ["O", 0.4741, 0.9848, 0.9631], ["O", 0.0055, 0.3723, 0.9133], ["Ti", 0.9959, 0.8401, 0.9351], ["O", 0.0013, 0.9995, 0.6694], ["O", 0.3381, 0.676, 0.6676], ["O", 0.9218, 0.8273, 0.826], ["Ti", 0.009, 0.4824, 0.7138], ["Ti", 0.4697, 0.3129, 0.7372], ["O", 0.1628, 0.3064, 0.6692], ["Tm", 0.4294, 0.0007, 0.7578], ["Ti", 0.9529, 0.3915, 0.7902], ["O", 0.0093, 0.4913, 0.962], ["Ti", 0.6414, 0.6375, 0.6965], ["O", 0.0429, 0.3906, 0.7545], ["O", 0.7507, 0.2102, 0.8495], ["O", 0.0023, 0.1358, 0.7218], ["O", 0.629, 0.6744, 0.8538], ["Ti", 0.1559, 0.4751, 0.9368], ["O", 0.0553, 0.2789, 0.8578], ["Ti", 0.6025, 0.8938, 0.7955], ["O", 0.6996, 0.3283, 0.9623], ["O", 0.6795, 0.8253, 0.6684], ["O", 0.3611, 0.4887, 0.8488], ["O", 0.7729, 0.3691, 0.797], ["O", 0.4511, 0.79, 0.8476], ["O", 0.6625, 0.3205, 0.6671], ["O", 0.1758, 0.8462, 0.6661], ["O", 0.754, 0.9489, 0.8261], ["O", 0.5765, 0.0595, 0.7973], ["Ti", 0.4853, 0.6688, 0.9404], ["O", 0.1768, 0.0034, 0.7129], ["O", 0.7371, 0.3678, 0.9023], ["Ti", 0.3389, 0.0106, 0.9411], ["O", 0.1707, 0.3481, 0.962], ["O", 0.1807, 0.9438, 0.9116], ["O", 0.5134, 0.5159, 0.6679], ["O", 0.1696, 0.848, 0.963], ["O", 0.815, 0.6633, 0.6689], ["Tm", 0.8153, 0.8042, 0.7724], ["O", 0.7252, 0.9407, 0.7641], ["Ti", 0.8099, 0.8381, 0.8554], ["Tm", 0.7918, 0.9795, 0.9254], ["O", 0.2655, 0.2094, 0.8801], ["O", 0.5579, 0.4174, 0.8142], ["O", 0.2858, 0.276, 0.7316], ["O", 0.9522, 0.2289, 0.8031], ["Ti", 0.1307, 0.9765, 0.8084], ["O", 0.8387, 0.1635, 0.9616], ["O", 0.3317, 0.8682, 0.7169], ["O", 0.7982, 0.1438, 0.6699], ["O", 0.0133, 0.5081, 0.6709], ["Ti", 0.1457, 0.1615, 0.6959], ["O", 0.4948, 0.181, 0.8505], ["O", 0.5878, 0.7857, 0.9068], ["O", 0.6042, 0.4946, 0.7267], ["Ti", 0.8234, 0.3122, 0.934], ["Tm", 0.9974, 0.7914, 0.6994], ["Ti", 0.5895, 0.2461, 0.81], ["O", 0.0147, 0.993, 0.7768], ["Ti", 0.2217, 0.2925, 0.8492], ["O", 0.4088, 0.782, 0.7743], ["Tm", 0.1077, 0.2198, 0.7673], ["Ti", 0.3269, 0.0072, 0.6897], ["O", 0.1988, 0.9458, 0.8466], ["Ti", 0.3048, 0.0647, 0.8753], ["Ti", 0.635, 0.201, 0.8835]]}, "definitions": "The barrier for holes is the channel's valence edge less the insulator's, and that for electrons is the insulator's conduction edge less the channel's. By our own rule, the glass's valence edge passes over one filled level for every 20 anions, which in oxides usually puts it 0.2 to 0.7 eV under the highest, and with nitrogen can put it further. Its conduction edge passes over up to as many empty levels that are spread over fewer than ten atoms.", "run_times": ["r²SCAN and HSE06 on the channel's crystal in our DFT code (8 atoms): 8 s on 16 vCPUs (Intel Xeon).", "melt, quench and vibrations of the glass with PET-MAD, 6 runs (116 atoms): 1,499 to 2,337 s each on 4 vCPUs (AMD EPYC, Intel Xeon).", "r²SCAN relaxation of the glass in our DFT code, 6 runs (116 atoms): 326 to 1,073 s each on 16 vCPUs (AMD EPYC, Intel Xeon).", "levels of the glass in our DFT code, once with HSE06 and twice with dielectric-dependent PBE0, 6 runs (116 atoms): 380 to 905 s each on 16 vCPUs (AMD EPYC, Intel Xeon).", "melt and quench of the insulator on the channel with PET-MAD, 10 runs (267 atoms): 1,187 to 3,326 s each on 16 vCPUs (AMD EPYC, Intel Xeon).", "r²SCAN relaxation of the stack in our DFT code, 10 runs (363 atoms): 190 to 526 s each on 16 vCPUs (AMD EPYC, Intel Xeon)."]}